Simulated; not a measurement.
{"title": "A matched pair for the selective deposition of Mo: MoCl₅, with SiMe₃(NMe₂) as the inhibitor, on RuO₂(110) and on SiO₂", "precursor": "MoCl₅ [molybdenum pentachloride]", "inhibitor": "SiMe₃(NMe₂) [(dimethylamino)trimethylsilane]", "co-reactant": "H₂ [hydrogen]", "series": ["Selective deposition: MoCl₅ [molybdenum pentachloride], after SiMe₃(NMe₂) [(dimethylamino)trimethylsilane], on two surfaces. The first is each member in turn, and the second is amorphous SiO₂ with 4.1 OH per nm²"], "method": "Plane-wave PAW DFT, on periodic slabs. Learned potentials quenched any glass and proposed the poses and paths, and r²SCAN+rVV10 refined the lowest, so it gives the structures, bond lengths and charges. The other functionals' energies are single points on those structures, with hybrids only where the slab has a gap. A lower pose or path may exist, and only a few sorts of first reaction were searched. On a layer those were up to three sorts at what is left of the surface, and one attack on the inhibitor.", "known_errors": "Such calculations failed our test of whether they predict a measured selectivity. A kinetic rule, which we fixed beforehand, turned their energies into a call of growth on one surface, on the other, or with no selectivity. It was right for 22 of 50 published cases (44%), where always saying “no selectivity” is right for 25. Of the 25 selective cases it got 6 and had 3 backwards, and it called 9 of the other 25 selective. Where all the functionals agreed it was right for 19 of 38. On 24 further cases it got 11, as does that same guess. This tests the slabs, the energies and that rule together, and says nothing of any one energy's accuracy. The simpler comparisons of rates that are given here weren't tested themselves, and neither they nor the methods' agreement should be read as a forecast of whether or where a film grows. Each surface is one small, ideal patch, which is taken to stay as it is. A rate is that of the most reactive site that was found, however scarce, so a face with few such sites can seem as reactive as one with many. Steps, grain boundaries, dirt, later reactions, the precursor's decomposition in the gas and the growth of nuclei are left out, so a ratio of first steps' rates isn't a film's selectivity. This method's transition states missed our check against measurements: r²SCAN+rVV10 put 18 of 19, mostly of small molecules on silicon and metals, lower against the gas than experiments do, and was off by 0.38 eV on average (76% of their mean size, or 3.7 decades in a rate at 250 °C), and rev-vdW-DF2 by 0.30 eV (59%). A second check judged r²SCAN+rVV10's mean errors by pass marks that we fixed beforehand. Its measurements are mostly of small molecules, and its desorptions mostly of weakly bound ones, near 200 K. The 55 free-energy barriers to desorption from metals were 22% off, mostly too high, which passes, but is no better than guessing one value for all (rev-vdW-DF2 was 30% off, mostly too low, and misses). Without Au and Ag r²SCAN+rVV10's error is 32%, which would miss. The 31 on bare oxides and graphite were 18% off, which passes (rev-vdW-DF2 was 29% off, and misses). The 20 prefactors of desorption were 1.5 decades off, mostly too high, which only just passes, but is no better than guessing one value for all. The 16 free-energy barriers to a first reaction on metals were 26% off, mostly too low, which misses (rev-vdW-DF2 was 26% off, mostly too low, and misses). The 14 free-energy barriers to a layer's decomposition on metals were 51% off, mostly too high, which misses, and is no better than guessing one value for all (rev-vdW-DF2 was 50% off, and misses). The worst was four times too high, in a perfect layer that left its fragments no free site, and 3 more layers gave no value. The 10 chances that a precursor reacts at a collision were 4.2 decades off, too high in 8, which misses, and is no better than guessing one value for all (rev-vdW-DF2 was 4.0 decades off, too high in 8, and misses). About half of those references are our estimates from the dose that saturates a face, whereas the calculation is for its best site. The 12 chances that H₂ or CH₄ reacts at a collision with a metal were 1.6 decades off, too high in 12, which passes (rev-vdW-DF2 was 1.0 decades off, too high in 10, and passes). The 43 full layers' densities were 27% off, which misses. On metals the outcome was right for 42 of 43 molecules that react on heating, and 18 of 27 that leave whole, which misses. Another 5 of its slowest cases hadn't ended. No rate was checked for a precursor of Mo, Ru or Hf, on a native oxide, or for any precursor on a layer. The SiO₂ slab isn't in its lowest form. The values here count from the slab as it was prepared, unless they say otherwise.", "definitions": "Energies are electronic ones, in eV, with no zero-point term. A binding energy, a top and a reaction energy count from the surface and the molecule apart, and are negative where they lie lower. A reaction's top is its highest saddle, or what stands in for one, and its products may lie higher still. Its barrier is that top above the whole molecule's bound state, as it's given. No barrier was searched between that state and the gas or a path's start, so the desorption barrier is taken as the binding's size. A reaction's values are those of the site where its path was followed, and its product may lie lower at another. A table of the fastest reaction's rates takes each method's own fastest at each temperature. But on a layer each reaction's way in from the gas was followed too, and gives the top where it's the harder step. A layer's loss counts from the intact layer, with any co-reactant apart. It's that of one of the better-held molecules, so a weaker one may go sooner, and the last ones later. A method that has no value for it is given r²SCAN+rVV10's in the fates. Those and the uptakes are a freshly dosed layer's, before any co-reactant. A star marks what is bound to the surface, and ·H a molecule or ligand that has taken up a hydrogen.", "rates": {"about": "Rates are by transition-state theory, from each named method's energies on r²SCAN+rVV10's structures, with a value for each temperature. The spread is the range of the methods' logarithms. rev-vdW-DF2 and optB88-vdW are close kin, so their agreement shows little. Gases are ideal, with their translation, rigid rotation, symmetry number and spin. Calculated vibrations are r²SCAN+rVV10's harmonic ones, of the whole molecule and of the surface's light atoms that it engages. A small imaginary one counts as real, and any under 50 cm⁻¹ is raised to that. Vibrations from the clean face are r²SCAN+rVV10's harmonic ones for the same sort of state without the inhibitor, so they leave out any entropy that crowding takes. Estimated vibrations come from a rule of ours, which turns a gas's rigid motions into soft vibrations and is fitted to calculated ones, so their prefactors are only typical ones. On 919 calculated states, most of them outside that fit, it misses the free energy's thermal part by 12% on average (about 13-fold in a rate at 280 °C), and by far more with bulky ligands, so it's shifted to match a like calculated state where there is one. Every site is taken to cover 0.2 nm², to match the calculated one, to ignore its neighbours and to trap each molecule that strikes it while it's empty. Desorption follows from that by detailed balance. “At once” marks a constant over kT/h, about 10¹³ s⁻¹, where this theory fails and no spread is given. A reaction's rate is how fast an unreacted site is converted for good, if that were its only reaction. A product can fall back until its by-product leaves, or until a further step uses it up, which is assumed to take a second. Only the time that a site spends unreacted is counted, so a rate can exceed that step's. A reaction with no barrier, whose product lies below the bound molecule, is taken straight from the gas, with no wait as that molecule, so its rate is an upper limit. A layer's group that leaves as a molecule counts as lost only once it's in the gas. The rate includes the wait for a molecule, so it can't exceed the collisions, and methods that all reach that limit may still differ on the barrier. Tunnelling, other conformers and a weakly bound molecule's free gliding are left out, so the spread isn't the whole error. These are single steps on an ideal face, and not rates of growth.", "celsius": [250, 400, 550], "pressures_Pa": {"precursor": 10, "inhibitor": 100, "co-reactant": 100}}, "surfaces": {"RuO₂(110)": {"is": "bare RuO₂(110)", "note": "This slab's lowest state is magnetic in r²SCAN+rVV10, and more weakly so in RPBE, which wasn't checked against a measurement.", "work_function_eV": {"r²SCAN+rVV10": 5.67}}, "SiO₂": {"is": "amorphous SiO₂ with 4.1 OH per nm²", "note": "This is one patch of 1.5 nm² of one glass, whose sites differ from each other and from other patches'. It has strained small rings, and hollows about 5 Å deep.", "slab's_band_edges_from_the_vacuum_eV": {"r²SCAN+rVV10": {"highest_filled": -8.15, "lowest_empty": -1.93}, "HSE06-D3(BJ)": {"highest_filled": -9.09, "lowest_empty": -1.75}}}}, "precursor_on_the_clean_surfaces": {"RuO₂(110)": {"cell": "1.18 nm², 108 atoms before the gas, 3×3 k-points and 540 eV", "whole_molecule": {"held_by": "2 bonds between its Cl and the face's Ru", "shortest_distances_Å": {"its Cl to the face's Ru": 2.4}, "its_most_stretched_bond": "Mo–Cl, by 9%", "bader_charge_of_the_bound_molecule_e": -0.37, "binding_energy_eV": {"r²SCAN+rVV10": -2.33, "rev-vdW-DF2": -2.08, "optB88-vdW": -2.26, "spread": "0.25 eV (11%)"}, "vibrations": "calculated", "desorption": {"log10_prefactor_per_second_at_400_C": 17.5, "log10_rate_constant_per_second": {"r²SCAN+rVV10": [-3.6, 1.1, 4.1], "rev-vdW-DF2": [-1.2, 3.0, 5.6], "optB88-vdW": [-2.9, 1.7, 4.5], "spread": [2.4, 1.9, 1.5]}}}, "fastest_reaction_by_r²SCAN+rVV10_at_400_C": {"equation": "MoCl₅ → MoCl₃* + Cl* + Cl*", "doubts": ["Some of these results are doubtful; see the notes after them."], "sort": "a reaction in which its Mo–Cl bond parts", "lengths_at_its_top_Å": {"Mo–Cl, parting": 2.37}, "bader_charge_of_the_gas's_atoms_at_its_end_e": 0.1, "barrier_eV": {"r²SCAN+rVV10": 0.1, "rev-vdW-DF2": 0.09, "optB88-vdW": 0.07, "spread": "0.03 eV (30%)"}, "top_eV": {"r²SCAN+rVV10": -2.23, "rev-vdW-DF2": -1.98, "optB88-vdW": -2.19, "spread": "0.25 eV (11%)"}, "reaction_energy_eV": {"r²SCAN+rVV10": -5.37, "rev-vdW-DF2": -5.2, "optB88-vdW": -5.32, "spread": "0.17 eV (3%)"}, "vibrations": "calculated and estimated", "log10_prefactor_per_second_at_400_C": 12.1, "notes_on_the_results": {"doubts": ["Its saddle is very loose, or another motion's."]}}, "log10_rate_of_the_fastest_reaction_per_site_per_second": {"r²SCAN+rVV10": [4.1, 4.1, 4.0], "rev-vdW-DF2": [4.1, 4.1, 4.0], "optB88-vdW": [4.1, 4.1, 4.0], "spread": [0.0, 0.0, 0.0]}, "other_reactions": [{"equation": "MoCl₅ → MoCl₄* + Cl*", "doubts": ["Some of these results are doubtful; see the notes after them."], "r²SCAN+rVV10": {"reaction_energy_eV": -3.68}, "notes_on_the_results": {"doubts": ["Its saddle is very loose, or another motion's."]}}]}, "SiO₂": {"cell": "1.45 nm², 101 atoms before the gas, 1×1 k-points and 540 eV", "whole_molecule": {"held_by": "1 bond between its Mo and the face's O and 1 hydrogen bond between its Cl and the face's H", "shortest_distances_Å": {"its Mo to the face's O": 2.28, "its Cl to the face's H": 2.11}, "bader_charge_of_the_bound_molecule_e": -0.04, "binding_energy_eV": {"r²SCAN+rVV10": -1.08, "rev-vdW-DF2": -0.9, "optB88-vdW": -1.18, "HSE06-D3(BJ)": -1.15, "spread": "0.28 eV (26%)"}, "vibrations": "calculated", "desorption": {"log10_prefactor_per_second_at_400_C": 17.6, "log10_rate_constant_per_second": {"r²SCAN+rVV10": [8.3, 10.4, 11.7], "rev-vdW-DF2": [10.0, 11.7, 12.8], "optB88-vdW": [7.4, 9.7, 11.1], "HSE06-D3(BJ)": [7.6, 9.9, 11.3], "spread": [2.6, 2.0, 1.7]}}}, "fastest_reaction_by_r²SCAN+rVV10_at_400_C": {"equation": "O–H* + MoCl₅ → O–MoCl₄* + HCl", "doubts": ["Some of these results are doubtful; see the notes after them."], "sort": "exchange of its Cl with the face's O–H", "lengths_at_its_top_Å": {"O–H, parting": 1.83, "H–Cl, forming": 1.31, "Mo–O, forming": 1.96}, "barrier_eV": {"r²SCAN+rVV10": 0.66, "rev-vdW-DF2": 0.6, "optB88-vdW": 0.56, "HSE06-D3(BJ)": 0.64, "spread": "0.10 eV (15%)"}, "top_eV": {"r²SCAN+rVV10": -0.41, "rev-vdW-DF2": -0.31, "optB88-vdW": -0.62, "HSE06-D3(BJ)": -0.51, "spread": "0.31 eV (76%)"}, "reaction_energy_with_the_by_product_in_the_gas_eV": {"r²SCAN+rVV10": -0.2, "rev-vdW-DF2": -0.15, "optB88-vdW": -0.4, "HSE06-D3(BJ)": -0.35, "spread": "0.25 eV (125%)"}, "the_same_with_the_product_settled_to_a_lower_form_which_the_rates_do_not_use_eV": {"r²SCAN+rVV10": -0.67, "rev-vdW-DF2": -0.5, "optB88-vdW": -0.65, "HSE06-D3(BJ)": -0.72, "spread": "0.22 eV (33%)"}, "desorption_barrier_of_the_by_product_eV": {"r²SCAN+rVV10": 0.34, "rev-vdW-DF2": 0.31, "optB88-vdW": 0.4, "HSE06-D3(BJ)": 0.37, "spread": "0.09 eV (26%)"}, "vibrations": "calculated", "log10_prefactor_per_second_at_400_C": 13.3, "notes_on_the_results": {"doubts": ["Another proposed path, which might be lower, came to nothing in DFT."]}}, "log10_rate_of_the_fastest_reaction_per_site_per_second": {"r²SCAN+rVV10": [3.1, 2.3, 1.8], "rev-vdW-DF2": [2.2, 1.6, 1.2], "optB88-vdW": [4.1, 3.7, 3.1], "HSE06-D3(BJ)": [3.8, 3.0, 2.4], "spread": [1.9, 2.1, 1.9]}, "other_reactions": [{"equation": "MoCl₅ → MoCl₄* + Cl*", "no_result": "DFT followed it, but its top, its product or its rate was unsound, so its values are left out. As calculated it wasn't clearly faster than those that are given, though it might be."}]}}, "inhibitor_on_the_clean_surfaces": {"RuO₂(110)": {"cell": "1.18 nm², 108 atoms before the gas, 3×3 k-points and 540 eV", "whole_molecule": {"held_by": "1 bond between its N and the face's Ru", "shortest_distances_Å": {"its N to the face's Ru": 2.42}, "its_most_stretched_bond": "Si–N, by 6%", "bader_charge_of_the_bound_molecule_e": 0.27, "binding_energy_eV": {"r²SCAN+rVV10": -1.82, "rev-vdW-DF2": -1.62, "optB88-vdW": -1.82, "spread": "0.20 eV (11%)"}, "vibrations": "calculated", "desorption": {"log10_prefactor_per_second_at_400_C": 20.3, "log10_rate_constant_per_second": {"r²SCAN+rVV10": [4.4, 8.0, 10.2], "rev-vdW-DF2": [6.3, 9.4, 11.4], "optB88-vdW": [4.4, 7.9, 10.2], "spread": [1.9, 1.5, 1.2]}}}, "fastest_reaction_by_r²SCAN+rVV10_at_400_C": {"equation": "SiMe₃(NMe₂) → SiMe₃* + NMe₂*", "sort": "scission of its Si–NMe₂ bond", "lengths_at_its_top_Å": {"Si–N, parting": 2.08}, "bader_charge_of_the_gas's_atoms_at_its_end_e": 0.88, "barrier_eV": {"r²SCAN+rVV10": 0.94, "rev-vdW-DF2": 0.89, "optB88-vdW": 0.89, "spread": "0.05 eV (5%)"}, "top_eV": {"r²SCAN+rVV10": -0.88, "rev-vdW-DF2": -0.73, "optB88-vdW": -0.93, "spread": "0.20 eV (23%)"}, "reaction_energy_eV": {"r²SCAN+rVV10": -3.3, "rev-vdW-DF2": -2.96, "optB88-vdW": -3.2, "spread": "0.34 eV (10%)"}, "vibrations": "calculated", "log10_prefactor_per_second_at_400_C": 12.5}, "log10_rate_of_the_fastest_reaction_per_site_per_second": {"r²SCAN+rVV10": [3.4, 2.8, 1.8], "rev-vdW-DF2": [3.0, 1.8, 1.0], "optB88-vdW": [3.9, 3.2, 2.1], "spread": [0.9, 1.4, 1.1]}, "other_reactions": [{"equation": "SiMe₃(NMe₂) → C₅H₁₄NSi* + H*, by C–H scission", "doubts": ["Some of these results are doubtful; see the notes after them."], "r²SCAN+rVV10": {"reaction_energy_eV": -1.76}, "notes_on_the_results": {"doubts": ["At 400 °C its product mostly falls back.", "Its reaction energy is that of a lower form of the product, to which no way was calculated."]}}, {"equation": "SiMe₃(NMe₂) → SiC₃H₉* + C₂H₆N*", "r²SCAN+rVV10": {"reaction_energy_eV": -3.3}}]}, "SiO₂": {"cell": "1.45 nm², 101 atoms before the gas, 1×1 k-points and 540 eV", "whole_molecule": {"held_by": "1 hydrogen bond between its N and the face's H", "shortest_distances_Å": {"its N to the face's H": 1.61}, "its_most_stretched_bond": "Si–N, by 3%", "bader_charge_of_the_bound_molecule_e": 0.12, "binding_energy_eV": {"r²SCAN+rVV10": -1.08, "rev-vdW-DF2": -1.06, "optB88-vdW": -1.3, "HSE06-D3(BJ)": -1.18, "ωB97M-V": -1.06, "spread": "0.24 eV (22%)"}, "vibrations": "calculated", "desorption": {"log10_prefactor_per_second_at_400_C": 18.2, "log10_rate_constant_per_second": {"r²SCAN+rVV10": [8.8, 10.9, 12.2], "rev-vdW-DF2": [9.0, 11.1, 12.4], "optB88-vdW": [6.7, 9.3, 10.9], "HSE06-D3(BJ)": [7.9, 10.2, 11.7], "ωB97M-V": [9.1, 11.1, 12.4], "spread": [2.4, 1.8, 1.5]}}}, "fastest_reaction_by_r²SCAN+rVV10_at_400_C": {"equation": "O–H* + SiMe₃(NMe₂) → O–SiMe₃* + HNMe₂", "doubts": ["Some of these results are doubtful; see the notes after them."], "sort": "exchange of its NMe₂ with the face's O–H", "lengths_at_its_top_Å": {"O–H, parting": 2.16, "H–N, forming": 1.02, "Si–O, forming": 1.93}, "barrier_eV": {"r²SCAN+rVV10": 0.45, "rev-vdW-DF2": 0.48, "optB88-vdW": 0.43, "HSE06-D3(BJ)": 0.54, "ωB97M-V": 0.38, "spread": "0.16 eV (36%)"}, "top_eV": {"r²SCAN+rVV10": -0.64, "rev-vdW-DF2": -0.59, "optB88-vdW": -0.87, "HSE06-D3(BJ)": -0.64, "ωB97M-V": -0.68, "spread": "0.28 eV (44%)"}, "reaction_energy_with_the_by_product_in_the_gas_eV": {"r²SCAN+rVV10": -0.99, "rev-vdW-DF2": -0.92, "optB88-vdW": -1.02, "HSE06-D3(BJ)": -1.01, "ωB97M-V": -1.0, "spread": "0.10 eV (10%)"}, "desorption_barrier_of_the_by_product_eV": {"r²SCAN+rVV10": 0.51, "rev-vdW-DF2": 0.47, "optB88-vdW": 0.66, "HSE06-D3(BJ)": 0.54, "ωB97M-V": 0.54, "spread": "0.19 eV (37%)"}, "vibrations": "calculated", "log10_prefactor_per_second_at_400_C": 12.1, "notes_on_the_results": {"doubts": ["An approximate top stands in for its transition state, so its rate is rough.", "Its top is a saddle that a separate search of ours found, and wasn't converged again here."]}}, "log10_rate_of_the_fastest_reaction_per_site_per_second": {"r²SCAN+rVV10": [3.3, 2.4, 1.7], "rev-vdW-DF2": [2.8, 2.0, 1.4], "optB88-vdW": [5.1, 4.1, 3.2], "HSE06-D3(BJ)": [3.3, 2.3, 1.7], "ωB97M-V": [3.7, 2.6, 2.0], "spread": [2.3, 2.1, 1.8]}}}, "inhibitor_layers": {"RuO₂(110)": {"form": "a layer of SiC₃H₉ and C₂H₆N from SiMe₃(NMe₂), held by Si–O bonds (SiMe₃(NMe₂) → SiC₃H₉* + C₂H₆N*)", "molecules_in_the_cell": 2, "molecules_per_nm2": 1.7, "height_Å": 3.7, "bonds_to_the_face_of_its_largest_fragment": {"Si–O": {"for_each_molecule": 1.0, "mean_Å": 1.66}}, "share_of_the_face_hidden_from_above": 0.88, "widest_opening_from_above_Å": 2.1, "widest_opening_with_one_missing_Å": 5.9, "energy_of_adding_the_first_eV": {"r²SCAN+rVV10": -3.29, "rev-vdW-DF2": -3.02, "optB88-vdW": -3.26, "spread": "0.27 eV (8%)"}, "loss_by_heat": {"equation": "SiC₃H₉* + C₂H₆N* → SiC₂H₇* + C₂H₅N* + CH₃*", "doubts": ["Only the scission of one of each molecule's Si–C bonds was searched. Its other bonds may part far sooner.", "Some of these results are doubtful; see the notes after them."], "top_eV": {"r²SCAN+rVV10": 2.26, "rev-vdW-DF2": 2.02, "optB88-vdW": 2.04, "spread": "0.24 eV (11%)"}, "reaction_energy_eV": {"r²SCAN+rVV10": 1.04, "rev-vdW-DF2": 0.92, "optB88-vdW": 0.91, "spread": "0.13 eV (12%)"}, "vibrations": "estimated", "log10_rate_of_crossing_its_top_per_molecule_per_second": {"r²SCAN+rVV10": [-8.7, -3.8, -0.6], "rev-vdW-DF2": [-6.4, -2.0, 0.9], "optB88-vdW": [-6.6, -2.1, 0.7], "spread": [2.3, 1.8, 1.5]}, "notes_on_the_results": {"doubts": ["By r²SCAN+rVV10 at 400 °C its product mostly falls back, so its rate of crossing is an upper limit on its decomposing by this path.", "Its top has no imaginary vibration among the atoms that were moved, so it's very flat, or needs more of the face to move.", "Its saddle is very loose, or another motion's.", "Bonds other than its own changed too, and the energies include that.", "In SiC₃H₉* + C₂H₆N* → SiC₂H₇* + C₂H₅N* + CH₃* nothing was followed to the gas. Its products lie where the path ended, which may be far above their lowest places. So the molecule may decompose nearly as fast as it crosses that top."]}}}, "SiO₂": {"form": "a layer of SiC₃H₉ from SiMe₃(NMe₂), held by Si–O bonds, in place of some of the face's H (SiMe₃(NMe₂) + H* → SiC₃H₉* + C₂H₇N)", "molecules_in_the_cell": 4, "molecules_per_nm2": 2.8, "height_Å": 3.1, "bonds_to_the_face": {"Si–O": {"for_each_molecule": 1.0, "mean_Å": 1.67}}, "share_of_the_face_hidden_from_above": 0.79, "widest_opening_from_above_Å": 3.2, "widest_opening_with_one_missing_Å": 5.1, "face's_protons_left_in_the_cell": {"O–H": 2}, "energy_of_adding_the_first_eV": {"r²SCAN+rVV10": -1.06, "rev-vdW-DF2": -0.97, "optB88-vdW": -1.11, "HSE06-D3(BJ)": -1.12, "ωB97M-V": -1.06, "spread": "0.15 eV (14%)"}, "loss_by_heat": {"equation": "C₃H₉OSi* + H* → C₃H₁₀OSi", "doubts": ["Some of these results are doubtful; see the notes after them."], "top_eV": {"r²SCAN+rVV10": 1.49, "rev-vdW-DF2": 1.39, "optB88-vdW": 1.46, "HSE06-D3(BJ)": 1.59, "ωB97M-V": 1.52, "spread": "0.20 eV (13%)"}, "reaction_energy_with_the_by_product_in_the_gas_eV": {"r²SCAN+rVV10": 2.16, "rev-vdW-DF2": 1.95, "optB88-vdW": 2.21, "HSE06-D3(BJ)": 2.31, "ωB97M-V": 2.17, "spread": "0.36 eV (17%)"}, "vibrations": "calculated and estimated", "log10_rate_per_molecule_per_second": {"r²SCAN+rVV10": [-1.4, 2.0, 4.1], "rev-vdW-DF2": [-0.4, 2.7, 4.7], "optB88-vdW": [-1.5, 2.2, 4.3], "HSE06-D3(BJ)": [-2.5, 1.3, 3.5], "ωB97M-V": [-1.7, 1.8, 3.9], "spread": [2.1, 1.4, 1.2]}, "notes_on_the_results": {"doubts": ["Its top has no imaginary vibration among the atoms that were moved, so it's very flat, or needs more of the face to move.", "A path with a saddle 0.28 eV lower was passed over, for its poorer product or its other stages.", "The step C₃H₉OSi* + H* → C₃H₁₀OSi uses up a cell's 2 remaining acidic H, so by itself it can take at most 2 of its 4 molecules, and only thins the layer.", "The layer is crowded, in that its weakest molecule gains 0.4 eV less than a lone one in r²SCAN+rVV10. Any one molecule's loss can relieve that, so a fast loss may only thin the layer."]}}, "loss_by_H₂": {"equation": "C₃H₉Si* + H₂ → C₃H₁₀Si + H*", "doubts": ["Some of these results are doubtful; see the notes after them."], "top_eV": {"r²SCAN+rVV10": 2.46, "rev-vdW-DF2": 2.38, "optB88-vdW": 2.44, "HSE06-D3(BJ)": 2.45, "ωB97M-V": 2.59, "spread": "0.21 eV (9%)"}, "reaction_energy_with_the_by_product_in_the_gas_eV": {"rev-vdW-DF2": 1.13, "optB88-vdW": 1.4, "HSE06-D3(BJ)": 1.21, "ωB97M-V": 1.29}, "vibrations": "calculated", "log10_rate_per_molecule_per_second": {"rev-vdW-DF2": [-19.4, -14.2, -10.9], "optB88-vdW": [-20.0, -14.7, -11.3], "HSE06-D3(BJ)": [-14.7, -11.3], "ωB97M-V": [-21.4, -15.8, -12.2]}, "notes_on_the_results": {"doubts": ["The layer is crowded, in that its weakest molecule gains 0.4 eV less than a lone one in r²SCAN+rVV10. Any one molecule's loss can relieve that, so a fast loss may only thin the layer."]}}}}, "precursor_on_a_full_layer": {"RuO₂(110)": {"cell": "1.18 nm², with 152 atoms in the slab and its layer, 2×2 k-points and a cutoff of 540 eV", "doubts": ["Some of these results are doubtful; see the notes after them."], "whole_molecule": {"held_by": "the charge that it has traded with the surface, with no bond or hydrogen bond, going by distances", "shortest_distances_Å": {"its Cl to an inhibitor's H": 2.69}, "height_of_its_Mo_above_the_undisturbed_layer's_highest_heavy_atom_Å": 2.3, "bader_charge_of_the_bound_molecule_e": -0.55, "binding_energy_eV": {"r²SCAN+rVV10": -1.21, "rev-vdW-DF2": -1.04, "optB88-vdW": -1.28, "spread": "0.24 eV (20%)"}, "vibrations": "estimated", "desorption": {"log10_prefactor_per_second_at_400_C": 16.8, "log10_rate_constant_per_second": {"r²SCAN+rVV10": [6.6, 8.9, 10.3], "rev-vdW-DF2": [8.2, 10.1, 11.3], "optB88-vdW": [5.9, 8.4, 9.9], "spread": [2.3, 1.7, 1.4]}}}, "fastest_reaction_by_r²SCAN+rVV10_at_400_C": {"doubts": ["Some of these results are doubtful; see the notes after them."], "sort": "scission of its Mo–Cl bond", "lengths_at_its_top_Å": {"Mo–Cl, parting": 3.15}, "barrier_eV": {"r²SCAN+rVV10": 1.45, "rev-vdW-DF2": 1.34, "optB88-vdW": 1.32, "spread": "0.13 eV (9%)"}, "reaction_energy_eV": {"r²SCAN+rVV10": -1.12, "rev-vdW-DF2": -1.14, "optB88-vdW": -1.36, "spread": "0.24 eV (21%)"}, "vibrations": "from the clean face and estimated", "log10_prefactor_per_second_at_400_C": 11.5, "notes_on_the_results": {"doubts": ["By r²SCAN+rVV10 at 400 °C its product mostly falls back, so its rate rests on the assumed further step, and would be higher if that is quicker.", "Its product has a MoOCl₄ with no bond to the face or the layer. Whether that would stay wasn't calculated.", "The search drew one of the face's own O atoms 2.5 Å up in the products, and the energies include that. No barrier to that was calculated.", "Other bonds changed too, or an inhibitor was pushed up, and the energies include that."]}}, "log10_rate_of_the_fastest_reaction_per_site_per_second": {"r²SCAN+rVV10": [-5.0, -6.3, -6.0], "rev-vdW-DF2": [-5.5, -6.2, -5.9], "optB88-vdW": [-3.1, -4.5, -4.5], "spread": [2.4, 1.8, 1.5]}, "notes_on_the_results": {"doubts": ["The bound precursor is partly or wholly an ion, with no bond to the face or the layer. Such ions repel, so this binding holds only for about one to a cell, and doesn't show that they would fill the sites. No hybrid checked that transfer of charge, which semilocal functionals tend to overstate."]}}, "SiO₂": {"note": "These take the layer as given, though r²SCAN+rVV10 doesn't show it to stay at 400 or 550 °C.", "cell": "1.45 nm², with 149 atoms in the slab and its layer, 1×1 k-points and a cutoff of 540 eV", "not_searched": ["The clean face's reaction MoCl₅ → MoCl₄* + Cl* wasn't searched here."], "whole_molecule": {"held_by": "no bond or hydrogen bond, going by distances", "shortest_distances_Å": {"its Cl to an inhibitor's H": 2.87}, "height_of_its_Mo_above_the_undisturbed_layer's_highest_heavy_atom_Å": 1.3, "bader_charge_of_the_bound_molecule_e": -0.01, "binding_energy_eV": {"r²SCAN+rVV10": -0.56, "rev-vdW-DF2": -0.51, "optB88-vdW": -0.76, "HSE06-D3(BJ)": -0.73, "spread": "0.25 eV (45%)"}, "vibrations": "estimated", "desorption": {"log10_rate_constant_per_second": {"r²SCAN+rVV10": [12.5, "at once", "at once"], "rev-vdW-DF2": [13.0, "at once", "at once"], "optB88-vdW": [10.6, 12.0, 12.8], "HSE06-D3(BJ)": [10.9, 12.2, 12.9], "spread": [2.4, null, null]}}}, "fastest_reaction_by_r²SCAN+rVV10_at_400_C": {"equation": "O–[C₃H₉Si]* + MoCl₅ → O–MoCl₄* + [C₃H₉Si]Cl, where the inhibitor's group is in square brackets", "sort": "an attack across the Si–O bond that anchors the inhibitor", "lengths_at_its_top_Å": {"Si–O, parting": 2.84, "Si–Cl, forming": 3.61, "Mo–O, forming": 1.97}, "barrier_eV": {"r²SCAN+rVV10": 1.67, "rev-vdW-DF2": 1.73, "optB88-vdW": 1.61, "HSE06-D3(BJ)": 1.74, "spread": "0.13 eV (8%)"}, "reaction_energy_with_the_by_product_in_the_gas_eV": {"r²SCAN+rVV10": 0.11, "rev-vdW-DF2": 0.23, "optB88-vdW": 0.24, "HSE06-D3(BJ)": 0.0, "spread": "0.24 eV (218%)"}, "desorption_barrier_of_the_by_product_eV": {"r²SCAN+rVV10": 0.28, "rev-vdW-DF2": 0.19, "optB88-vdW": 0.57, "HSE06-D3(BJ)": 0.31, "spread": "0.38 eV (136%)"}, "vibrations": "estimated", "log10_prefactor_per_second_at_400_C": 12.2}, "log10_rate_of_the_fastest_reaction_per_site_per_second": {"r²SCAN+rVV10": [-12.0, -9.5, -7.8], "rev-vdW-DF2": [-13.1, -10.3, -8.5], "optB88-vdW": [-9.6, -7.6, -6.3], "HSE06-D3(BJ)": [-11.1, -8.7, -7.2], "spread": [3.5, 2.7, 2.2]}, "other_reactions": [{"equation": "O–H* + MoCl₅ → O–MoCl₄* + HCl", "doubts": ["Some of these results are doubtful; see the notes after them."], "r²SCAN+rVV10": {"reaction_energy_with_the_by_product_in_the_gas_eV": 0.57}, "notes_on_the_results": {"doubts": ["Its saddle wasn't followed down to the reactants and the products."]}}]}}, "precursor_on_a_layer_with_one_molecule_missing": {"RuO₂(110)": {"cell": "1.18 nm², with 130 atoms in the slab and its layer, 2×2 k-points and a cutoff of 540 eV", "not_searched": ["No further reaction was searched, since in the learned potential the precursor reacts freely with the face itself."], "whole_molecule": {"held_by": "bonding of its Mo to the face's O and bonding of its Cl to the face's Ru", "shortest_distances_Å": {"its Cl to the face's Ru": 2.4, "its Mo to the face's O": 1.87}, "height_of_its_Mo_above_the_undisturbed_layer's_highest_heavy_atom_Å": -0.9, "bader_charge_of_the_bound_molecule_e": -0.33, "binding_energy_eV": {"r²SCAN+rVV10": -3.0, "rev-vdW-DF2": -3.07, "optB88-vdW": -3.3, "spread": "0.30 eV (10%)"}, "vibrations": "estimated", "desorption": {"log10_prefactor_per_second_at_400_C": 17.7, "log10_rate_constant_per_second": {"r²SCAN+rVV10": [-9.8, -3.6, 0.2], "rev-vdW-DF2": [-10.5, -4.2, -0.2], "optB88-vdW": [-12.7, -5.9, -1.7], "spread": [2.9, 2.3, 1.9]}}}, "fastest_reaction_by_r²SCAN+rVV10_at_400_C": {"equation": "MoCl₅ → its products* (Mo–Cl parted)", "doubts": ["Some of these results are doubtful; see the notes after them."], "sort": "the reaction of a pose as DFT relaxed it", "reaction_energy_eV": {"r²SCAN+rVV10": -3.75, "rev-vdW-DF2": -3.8, "optB88-vdW": -4.07, "spread": "0.32 eV (9%)"}, "vibrations": "estimated", "notes_on_the_results": {"doubts": ["No barrier was found on the path to its product, so its rate is an upper limit.", "That nothing hinders its way from the gas is the learned potential's finding alone."]}}, "log10_rate_of_the_fastest_reaction_per_site_per_second": {"r²SCAN+rVV10": [4.1, 4.1, 4.0], "rev-vdW-DF2": [4.1, 4.1, 4.0], "optB88-vdW": [4.1, 4.1, 4.0], "spread": [0.0, 0.0, 0.0]}, "other_reactions": [{"equation": "MoCl₅ → MoCl₄* + Cl*", "doubts": ["Some of these results are doubtful; see the notes after them."], "r²SCAN+rVV10": {"reaction_energy_eV": -3.57}, "notes_on_the_results": {"doubts": ["No barrier was found.", "That nothing hinders its way from the gas is the learned potential's finding alone."]}}]}, "SiO₂": {"note": "These take the layer as given, though r²SCAN+rVV10 doesn't show it to stay at 400 or 550 °C.", "cell": "1.45 nm², with 137 atoms in the slab and its layer, 1×1 k-points and a cutoff of 540 eV", "not_searched": ["The clean face's reaction MoCl₅ → MoCl₄* + Cl* wasn't searched here."], "whole_molecule": {"held_by": "no bond or hydrogen bond, going by distances", "shortest_distances_Å": {"its Cl to the face's Si": 3.53}, "height_of_its_Mo_above_the_undisturbed_layer's_highest_heavy_atom_Å": 0.4, "bader_charge_of_the_bound_molecule_e": 0.0, "binding_energy_eV": {"r²SCAN+rVV10": -0.66, "rev-vdW-DF2": -0.58, "optB88-vdW": -0.86, "HSE06-D3(BJ)": -0.81, "spread": "0.28 eV (42%)"}, "vibrations": "estimated", "desorption": {"log10_prefactor_per_second_at_400_C": 16.5, "log10_rate_constant_per_second": {"r²SCAN+rVV10": [11.6, 12.7, "at once"], "rev-vdW-DF2": [12.4, "at once", "at once"], "optB88-vdW": [9.6, 11.2, 12.2], "HSE06-D3(BJ)": [10.1, 11.6, 12.5], "spread": [2.8, null, null]}}}, "fastest_reaction_by_r²SCAN+rVV10_at_400_C": {"equation": "O–H* + MoCl₅ → O–MoCl₄* + HCl", "sort": "exchange of its Cl with the face's O–H", "lengths_at_its_top_Å": {"O–H, parting": 1.31, "H–Cl, forming": 1.47, "Mo–O, forming": 1.99}, "barrier_eV": {"r²SCAN+rVV10": 0.84, "rev-vdW-DF2": 0.98, "optB88-vdW": 0.98, "HSE06-D3(BJ)": 1.0, "spread": "0.16 eV (19%)"}, "top_eV": {"r²SCAN+rVV10": 0.18, "rev-vdW-DF2": 0.41, "optB88-vdW": 0.12, "HSE06-D3(BJ)": 0.19, "spread": "0.29 eV (161%)"}, "reaction_energy_with_the_by_product_in_the_gas_eV": {"r²SCAN+rVV10": 0.12, "rev-vdW-DF2": 0.32, "optB88-vdW": 0.11, "HSE06-D3(BJ)": 0.03, "spread": "0.29 eV (242%)"}, "vibrations": "calculated and from the clean face and estimated", "log10_prefactor_per_second_at_400_C": 12.1, "notes_on_the_results": {"doubts": ["In DFT its products didn't keep the equation's bonds while they lay together on the surface, so only their energy apart is given."]}}, "log10_rate_of_the_fastest_reaction_per_site_per_second": {"r²SCAN+rVV10": [-2.1, -1.8, -1.5], "rev-vdW-DF2": [-4.3, -3.5, -3.0], "optB88-vdW": [-1.5, -1.3, -1.2], "HSE06-D3(BJ)": [-2.2, -1.9, -1.6], "spread": [2.8, 2.2, 1.8]}, "other_reactions": [{"equation": "O–[C₃H₉Si]* + MoCl₅ → O–MoCl₄* + [C₃H₉Si]Cl, where the inhibitor's group is in square brackets", "doubts": ["Some of these results are doubtful; see the notes after them."], "r²SCAN+rVV10": {"reaction_energy_with_the_by_product_in_the_gas_eV": -0.05}, "notes_on_the_results": {"doubts": ["Its saddle wasn't followed down to the reactants and the products."]}}]}}, "comparison": {"about": "These are calculated steps on ideal slabs, and no forecast of whether or where a film grows, even where the methods agree. A rule that we built on such steps called 22 of 50 published cases of selective deposition rightly (44%), where always saying “no selectivity” gets 25. What follows comes from the same states as the rates above. The precursor's uptake is how often an empty site gains it for at least a second. Where the bound molecule stays that long, every collision is assumed to count, less any that a calculated saddle before that state turns back. Otherwise it's the collisions times the chance of its likeliest reaction that leaves its central atom there. It has a range where a product can fall back or carry that atom off, or where the whole molecule, if it ignored its neighbours, would fill most sites but leaves within a second, as the further step that uses that state up takes a second or no time. Where r²SCAN+rVV10 has a by-product leave within that second, its calculated exit is the further step, and gives no range. By our own criterion the inhibitor stays where a lone molecule takes the layer's form within 100 s at 100 Pa, and then can't return to the gas within a second. A form that loses an H to a metal, or an acidic one to a bare metallic nitride's N or a metal's adsorbed O (whose hop to the metal is assumed), stays instead unless it's over 0.2 eV uphill in free energy, with that H adsorbed or gone as H₂ at 0.1 Pa, and always where we lack the H's energy. The layer is then taken to be complete, unless heat removes one of its molecules, or takes one over the top of a scission on a metal (other than a β hydrogen's), within a second, which may only thin it, and the precursor then has no rate. Nor has it where a form that wouldn't last crosses such a top, or loses one of two fragments other than H, sooner than it returns to the gas. Otherwise, where no form stays the surface is taken to be clean, though a few molecules may still break there, and where only another form does, whose layer wasn't calculated, the precursor has no rate. A layer is full by our own cut-off on what a further molecule gains, and a missing molecule's site is as it was before the inhibitor came. Further bonds, cross-links and reactions of a molecule's leftover ligands are left out, and only a few sorts of loss were searched. A form that has given off a by-product is assumed not to return, though on a hydroxylated oxide it might, by taking a neighbouring OH's proton.", "the_inhibitor's_fate": {"RuO₂(110)": {"note": "These leave out a possible way of decomposing, which wasn't searched.", "r²SCAN+rVV10": ["stays", "stays", "stays"], "rev-vdW-DF2": ["stays", "stays", "thins or decomposes"], "optB88-vdW": ["stays", "stays", "thins or decomposes"]}, "SiO₂": {"r²SCAN+rVV10": ["stays", "is thinned by heat", "is thinned by heat"], "rev-vdW-DF2": ["stays", "is thinned by heat", "is thinned by heat"], "optB88-vdW": ["stays", "is thinned by heat", "is thinned by heat"], "HSE06-D3(BJ)": ["stays", "is thinned by heat", "is thinned by heat"], "ωB97M-V": ["stays", "is thinned by heat", "is thinned by heat"]}}, "log10_of_the_precursor's_uptake_on_RuO₂(110)_over_that_on_SiO₂": {"without the inhibitor": {"r²SCAN+rVV10": [1.0, 1.8, 2.2], "rev-vdW-DF2": [2.0, 2.5, 2.8], "optB88-vdW": [0.0, 0.4, 1.0], "spread": [2.0, 2.1, 1.8]}}, "at_400_C": {"the inhibitor": "By r²SCAN+rVV10, on RuO₂(110) the inhibitor stays, and on SiO₂ it is thinned by heat. On RuO₂(110) the layer may decompose far sooner than calculated, by a scission that wasn't searched. On RuO₂(110) no rate is given for the layer's loss by H₂. On SiO₂ the inhibitor's own barrier is rough, as its top is no saddle. On SiO₂ heat removes a better-held molecule of the layer in very roughly 10^-2 s (C₃H₉OSi* + H* → C₃H₁₀OSi, +2.2 eV), but that uses up the acidic H, and so only thins it. What that leaves can differ from the calculated gap.", "without the inhibitor": "By r²SCAN+rVV10, on RuO₂(110) the precursor is taken up by reacting (MoCl₅ → MoCl₃* + Cl* + Cl*), at about 10^4 s⁻¹. On SiO₂ the precursor is taken up by reacting (O–H* + MoCl₅ → O–MoCl₄* + HCl), at about 10^2 s⁻¹. On SiO₂ that reaction may have an easier way than the one that is given, so the rate may be too low. Its calculated uptake is at least tenfold faster on RuO₂(110) by r²SCAN+rVV10 and rev-vdW-DF2, but within tenfold on the two by optB88-vdW. It's over 1 s⁻¹ on both by all 3 methods."}}}